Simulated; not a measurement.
{"formula": "Nb2NiSeS4", "space_group": "Cmcm", "property": "electric field gradients and quadrupole couplings", "method": {"name": "r²SCAN+rVV10", "program": "our DFT code", "known_error": "In our tests on 74 crystals, 83 quadrupole couplings of various elements lay typically 10% from the measured ones, and within 25% four times in five, though small ones can be far off."}, "notes": ["The gradients are for atoms at rest. Vzz is the tensor's principal value of largest size. A coupling is the size of eQVzz/h, for the isotope's tabulated quadrupole moment Q (Stone, IAEA, INDC(NDS)-0833, 2021). A site's number counts its element's sites in the structure's order.", "The gradient at Ni is less sure than the known error says. In our repeats of gradients over 0.3 × 10²¹ V/m² that passed our other checks, our DFT code's and VASP's sizes differed by over a quarter at 17 of 48 sites of Ni and 12 of 44 of Ir, against 4% of all others."], "caution": "Some of these results are doubtful; see the notes after them.", "structure": {"cell": {"a": 3.419, "b": 12.283, "c": 15.307}, "sites": [["Ni", "4c", 0, 0.2081, 0.25], ["Nb", "8f", 0, 0.2723, 0.6066], ["Se", "4c", 0, 0.8395, 0.25], ["S", "8f", 0, 0.0935, 0.1404], ["S", "8f", 0, 0.3557, 0.0456]], "relaxed_in": "r²SCAN+rVV10", "starting_structure": "a calculated one, made by putting other elements into a structure from the Materials Project or the Crystallography Open Database and relaxing it with the learned potential PET-OMat"}, "values": {"sites": {"Ni": {"Vzz_1e21_V_per_m2": -1.96, "asymmetry": 0.19, "isotope": "61Ni", "quadrupole_coupling_size_MHz": 7.68, "highest_NQR_line_MHz": 3.86}, "Nb": {"Vzz_1e21_V_per_m2": -3.4, "asymmetry": 0.99, "isotope": "93Nb", "quadrupole_coupling_size_MHz": 26.3, "highest_NQR_line_MHz": 4.01}, "Se": {"Vzz_1e21_V_per_m2": 11.4, "asymmetry": 0.54}, "S1": {"Vzz_1e21_V_per_m2": 6.57, "asymmetry": 0.37, "isotope": "33S", "quadrupole_coupling_size_MHz": 11.0, "highest_NQR_line_MHz": 5.63}, "S2": {"Vzz_1e21_V_per_m2": -1.88, "asymmetry": 0.63, "isotope": "33S", "quadrupole_coupling_size_MHz": 3.15, "highest_NQR_line_MHz": 1.68}}}, "ground_state": {"method": "r²SCAN+rVV10", "program": "our DFT code", "energy_above_hull_meV_per_atom": 65, "magnetic_order": "none"}, "notes_on_the_results": {"notes": ["By Löwdin's projections, Nb's d orbitals hold 3.96 electrons, and dxy + dx²−y² − (dxz + dyz)/2 − dz² is +0.03, with z along the axis of Vzz. These counts move charge from anions to cations, so they compare only between sites with like neighbours, and to about 0.03 electron. A positive imbalance makes Vzz more positive, but uneven p orbitals, which aren't counted, often outweigh it.", "At Ni, Se, S1 and S2, a coarser mesh of k-points may change the gradient by up to a quarter, or by 0.04 × 10²¹ V/m² where it is small.", "Where the asymmetry is near 1, Vzz's sign and axis say little."]}, "run_times": {"this_property": ["Our DFT code, r²SCAN+rVV10 single point with electric field gradients, 2 runs (16 atoms): 20 s (324 k-points) and 34 s (720 k-points) on 16 vCPUs (AMD EPYC).", "Our DFT code, r²SCAN+rVV10 single point (16 atoms, 324 k-points): 23 s on 16 vCPUs (AMD EPYC).", "Together these used 21 vCPU-minutes."]}}